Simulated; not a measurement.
{"formula": "CeCd3P3", "space_group": "P6_3/mmc", "property": "electric field gradients and quadrupole couplings", "method": {"name": "r²SCAN", "program": "dft", "known_error": "In our tests on 74 crystals, none a known magnet or with a U, 83 quadrupole couplings lay typically 10% from the measured ones, but small ones can be far off, and in four salts with nearly degenerate d orbitals Fe's Mössbauer splittings were mostly 1.6 to 3 times too large."}, "notes": ["The gradients are for atoms at rest. Vzz is the tensor's principal value of largest size. A site's number counts its element's sites in the structure's order.", "Spin–orbit coupling is left out, which can move the gradients at and beside Ce. In our tests it moved some heavy elements' by next to nothing, and Bi's in Bi₂Se₃ by over half.", "The gradients are those of the magnetic state, whose order, uneven filling of the orbitals or slight distortion can give a site a gradient or an asymmetry that the structure's symmetry forbids. Where it makes a site's atoms differ, the largest is given.", "The remaining notes are on the crystal's structure and ground state.", "r²SCAN leaves the 4f electron of trivalent Ce at the Fermi level, which can make an insulator a metal. A partly filled 4f shell has several states in r²SCAN, and a calculation can end in one that is up to 0.1 eV per atom above the lowest.", "In our tests on intermetallic compounds and pnictides of trivalent Ce, HSE06 narrowed the gap in over a third, and widened it in most others. So the gap in r²SCAN can be too wide as well as too narrow.", "r²SCAN can choose the wrong magnetic order, or give one to a crystal that really has none."], "caution": "The crystal's structure or ground state is in some doubt; see the notes after the results.", "structure": {"cell": {"a": 4.296, "c": 21.093}, "sites": [["Ce", "2a", 0, 0, 0], ["Cd", "2c", "1/3", "2/3", 0.25], ["Cd", "4f", "1/3", "2/3", 0.6271], ["P", "2d", "1/3", "2/3", 0.75], ["P", "4f", "1/3", "2/3", 0.0782]], "relaxed_in": "r²SCAN", "starting_structure": "a calculated one, made by putting other elements into a structure from the Materials Project or the Crystallography Open Database and relaxing it with the learned potential PET-OMat"}, "values": {"sites": {"Ce": {"Vzz_1e21_V_per_m2": null}, "Cd1": {"Vzz_1e21_V_per_m2": 28.1, "asymmetry": 0.0, "Vzz_axis": "along c"}, "Cd2": {"Vzz_1e21_V_per_m2": -3.06, "asymmetry": 0.0, "Vzz_axis": "along c (towards a neighbouring P)"}, "P1": {"Vzz_1e21_V_per_m2": 3.24, "asymmetry": 0.0}, "P2": {"Vzz_1e21_V_per_m2": -1.92, "asymmetry": 0.0}}}, "ground_state": {"method": "r²SCAN", "program": "dft", "energy_above_hull_meV_per_atom": 0, "magnetic_order": "antiferromagnetic", "kind_of_order_is_decided_in_this_method": false}, "notes_on_the_results": {"notes": ["In 10²¹ V/m², Vzz comes out as +4.74 (asymmetry 0.05) at Ce. That isn't given as a value, since the f shell may be partly filled, and this calculation can't be relied on for which of its orbitals are filled.", "The remaining notes are on the crystal's structure and ground state.", "The magnetic order is undecided, since the lowest states are too close to rank with confidence.", "The gap depends on the order: in r²SCAN and on the same k-points, another state, with a net moment of 1.0 μB per formula unit, has a gap that is 0.08 eV narrower."]}, "run_times": {"this_property": ["r²SCAN single point with electric field gradients (28 atoms, 144 k-points, spin-polarised): 2.8 min on 16 vCPUs (Intel Xeon)."]}}